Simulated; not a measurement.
{"formula": "Tl2RuCl6", "space_group": "I4/mmm", "property": "Bader charges", "method": {"name": "r²SCAN+rVV10, with Bader's analysis of the density", "program": "our DFT code", "known_error": "In our tests on over 100 crystals, our DFT code's and VASP's mean charges of an element differed by 0.01 e in the median, and by about 0.3 e at most, in perchlorates, where our DFT code's match a calculation with all the electrons."}, "notes": ["Sites are numbered by element in the order of the structure's list, and are given only where an element's atoms differ by 0.05 e or more.", "A Bader charge is not an oxidation state: in a salt it's usually smaller, and in an alloy it also counts how the atoms share the space.", "Our own script averages the atoms' charges, and gives any maximum of the density on a bond between two like atoms of a non-metal or metalloid to those atoms.", "The values leave out spin–orbit coupling.", "The remaining notes are on the crystal's structure and ground state.", "Without a U, the gap in r²SCAN+rVV10 of a compound with moments on an open d shell can be several times too narrow.", "The magnetic orders were compared without spin–orbit coupling, which is strong on Ru, and can change which is lowest.", "r²SCAN+rVV10 can choose the wrong magnetic order, or give one to a crystal that really has none."], "caution": "The crystal's structure or ground state is in some doubt; see the notes after the results.", "values": {"mean_charges_e": {"Tl": 0.8, "Ru": 1.41, "Cl": -0.5}, "charges_of_unlike_sites_e": {"Cl1": -0.47, "Cl2": -0.52}, "mean_basin_volumes_Å3": {"Tl": 28.7, "Ru": 12.3, "Cl": 26.0}}, "structure": {"cell": {"a": 6.977, "c": 9.277}, "sites": [["Tl", "4d", 0, 0.5, 0.25], ["Ru", "2a", 0, 0, 0], ["Cl", "4e", 0, 0, 0.2476], ["Cl", "8h", 0.2378, 0.2378, 0]], "relaxed_in": "r²SCAN+rVV10", "starting_structure": "a calculated one, made by putting other elements into a structure from the Materials Project or the Crystallography Open Database and relaxing it with the learned potential PET-OMat"}, "ground_state": {"method": "r²SCAN+rVV10", "program": "our DFT code", "energy_above_hull_meV_per_atom": 0, "magnetic_order": "antiferromagnetic"}, "notes_on_the_results": {"notes": ["The remaining notes are on the crystal's structure and ground state.", "The crystal's relaxation began in space group Fm-3m with 9 atoms in the primitive cell, and didn't keep that symmetry.", "Against the structure on which the magnetic orders were first compared, the lowest one's relaxation strains the crystal by up to 3.7% and shifts atoms by up to 0.06 Å."]}, "run_times": {"this_property": ["Our DFT code, r²SCAN+rVV10 single point with Bader charges (18 atoms, 96 k-points, spin-polarised): 20 s on 16 vCPUs (AMD EPYC)."]}}